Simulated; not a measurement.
{"formula": "Nb5H4", "space_group": "I4/m", "property": "Bader charges", "method": {"name": "r²SCAN, with Bader's analysis of the density", "program": "our DFT code", "known_error": "In our tests on over 100 crystals, our DFT code's and VASP's mean charges of an element differed by 0.01 e in the median, and by about 0.3 e at most, in perchlorates, where our DFT code's match a calculation with all the electrons."}, "notes": ["Sites are numbered by element in the order of the structure's list, and are given only where an element's atoms differ by 0.05 e or more.", "A Bader charge is not an oxidation state: in a salt it's usually smaller, and in an alloy it also counts how the atoms share the space.", "Our own script averages the atoms' charges, and gives any maximum of the density on a bond between two like atoms of a non-metal or metalloid to those atoms.", "Electrons between the atoms, as in an electride, count as an atom's unless the density has a maximum there."], "values": {"mean_charges_e": {"Nb": 0.57, "H": -0.72}, "charges_of_unlike_sites_e": {"Nb1": 0.62, "Nb2": 0.56}, "mean_basin_volumes_Å3": {"Nb": 16.6, "H": 4.7}}, "structure": {"cell": {"a": 7.683, "c": 3.447}, "sites": [["Nb", "2a", 0, 0, 0], ["Nb", "8h", 0.201, 0.4004, 0], ["H", "8h", 0.0006, 0.7487, 0]], "relaxed_in": "r²SCAN", "starting_structure": "a calculated one from the Alexandria database"}, "ground_state": {"method": "r²SCAN", "program": "our DFT code", "energy_above_hull_meV_per_atom": 27, "magnetic_order": "none"}, "run_times": {"this_property": ["Our DFT code, r²SCAN single point with Bader charges (9 atoms, 1,029 k-points): 33 s on 4 vCPUs (Intel Xeon)."]}}